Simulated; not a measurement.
{"formula": "Mg0.25Zn0.75Se", "space_group": "P6_3mc", "property": "random alloy", "of": {"alloy": "Mg1-xZnxSe", "x": 0.75}, "method": {"name": "r²SCAN+rVV10 on a special quasirandom cell of 96 atoms, at 0 K and without the entropy of mixing; the gap is HSE06's without spin–orbit coupling, self-consistent on one k-point, plus what a dense mesh adds in the end members, and with degenerate band edges averaged", "program": "The DFT code, and icet 4.0 for the arrangement", "known_error": "In our tests on 14 alloys of tetrahedral semiconductors, the gap (with spin–orbit coupling, where that was calculated) was on average 0.2 eV narrower than the measured one (mostly at low temperature); outside the nitrides the bowing was on average 0.1 eV off, and usually too small; and six alloys' interaction parameters lay on average 0.03 eV from those fitted to phase diagrams, usually above."}, "notes": ["The gap with spin–orbit coupling is HSE06's, less the 0.12 eV that the coupling takes from the end members' gaps in r²SCAN+rVV10, in proportion.", "The distances are means over each shared site's 4 nearest atoms.", "The formation energy is relative to hcp Zn, hcp Mg and trigonal Se."], "structure": {"cell": {"a": 4.036, "c": 6.615}, "sites": [[{"Mg": 0.25, "Zn": 0.75}, "2b", "1/3", "2/3", 0], ["Se", "2b", "1/3", "2/3", 0.3746]], "relaxed_in": "r²SCAN+rVV10", "starting_structure": "one between the relaxed MgSe and ZnSe, both begun in the structure of MgSe, which is a calculated one from the Materials Project"}, "values": {"band_gap_eV": 2.75, "band_gap_with_spin_orbit_eV": 2.63, "gap_type": "direct", "valence_top_at": "Γ", "conduction_bottom_at": "Γ", "bowing_at_this_x_eV": 0.33, "end_members_gaps_in_this_structure_eV": {"MgSe": 3.68, "ZnSe": 2.52}, "mixing_energy_meV_per_atom": 10.7, "interaction_parameter_eV_per_shared_site": 0.114, "formation_energy_eV_per_atom": -0.971, "density_g_per_cm3": 4.77, "volume_Å3_per_atom": 23.32, "volume_above_vegards_law_percent": 0.0, "mean_nearest_neighbour_distances_Å": {"Mg–Se": 2.55, "Zn–Se": 2.45}}, "ground_state": {"method": "r²SCAN+rVV10", "program": "dft", "energy_above_hull_meV_per_atom": 19}, "notes_on_the_results": {"notes": ["Among measured and predicted phases the hull is of ZnSe (F-43m) and MgSe (Fm-3m), and lies 8 meV per atom below the end members in this structure, from which the mixing energy is taken.", "The structure is the supercell's average, in MgSe's symmetry, and the atoms lie up to 0.13 Å from its sites. A learned potential took the relaxation's first steps, and DFT finished it.", "Another structure of this formula, one from Alexandria in space group I-42m, lies 1 meV per atom below the crystal, which counts as a tie, and has nearly the same volume."]}, "run_times": {"this_property": ["r²SCAN+rVV10 single point, 6 runs (4 atoms): from 5 s (144 k-points, spin-polarised) to 19 s (486 k-points) on 4 vCPUs, summing to 54 s.", "r²SCAN+rVV10 relaxation, 2 runs (4 atoms, 144 k-points, 4 steps): 5 to 7 s each on 4 vCPUs (AMD EPYC).", "r²SCAN+rVV10 relaxation (96 atoms, 2×2×2 k-mesh, 3 steps): 2.0 min on 16 vCPUs (AMD EPYC).", "r²SCAN+rVV10 single point with band energies, 6 runs (4 atoms): from 5 s (144 k-points, bands at 3 k-points) to 9 s (144 k-points, bands at 88 k-points) on 4 vCPUs, summing to 40 s.", "r²SCAN+rVV10 single point with band energies (96 atoms, 1 k-point, bands at 1 k-point): 30 s on 16 vCPUs (AMD EPYC).", "The learned potential PET-MAD, first guess at the structure, which DFT may not use (4 atoms): 16 s on 4 vCPUs (AMD EPYC).", "The learned potential PET-MAD, relaxations of the shaken end members, with the choice of their supercell (96 atoms): 31 s on 4 vCPUs (Intel Xeon).", "HSE06 single point with band energies, 4 runs (4 atoms, bands at 2 k-points): from 12 s (24 k-points) to 16 s (144 k-points) on 16 vCPUs (AMD EPYC), summing to 54 s.", "icet and the learned potential PET-MAD, search for a special quasirandom structure, and its relaxation to start DFT from (96 atoms): 30 s on 4 vCPUs (AMD EPYC).", "r²SCAN+rVV10+SOC single point with band energies, 2 runs (4 atoms, 24 k-points, bands at 2 k-points): 10 to 11 s each on 4 vCPUs (AMD EPYC).", "HSE06 single point with unfolded bands (96 atoms, 1 k-point, bands at 1 k-point): 20 min on 32 vCPUs (AMD EPYC).", "Together these used 12 vCPU-hours.", "Its runs, timed or not, include those on its pure end members."]}}